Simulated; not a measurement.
{"formula": "IrPdAl4", "space_group": "C2/m", "property": "orbital make-up of the electronic states", "method": {"name": "r²SCAN, with Löwdin's projections of the states", "program": "our DFT code", "known_error": "In our tests on 61 crystals, our DFT code and VASP agreed within 0.05 eV on a centre and 1 point on a share nine times in ten, but another choice of orbitals often changes a share by 10 to 60% of itself, and typically moves a centre by 0.1 eV, or by 0.3 for an early metal's d and 0.7 for a metal's p."}, "notes": ["Our DFT code projects the states on free atoms' orbitals, made orthogonal by Löwdin's method, and our own script averages over energy, so counts and shares are approximate.", "A shell's centre is the mean energy of the middle 80% of its filled states, over all its element's atoms, and its marks are the means around their 10% and 90% points. Its count includes its share of the bonds, so a formally empty shell has one too.", "Energies are from the Fermi level, and states are counted down to −12 eV, or −17 for Al 3p. A shell may have gaps between its marks, so its centre is a mean and needn't be a level. Weight in a distant band can pull a mark far out, and the centre too.", "Densities of states are of both spins, and are converged to about 5%, except beside narrow peaks and in dips. Those at the Fermi level are averaged over about 0.1 eV, so beside a steep edge they take in its tail.", "The rest of the states lies in shells that aren't named, such as most elements' outer s, or in no orbital, as between the atoms. Most metals' empty p shells aren't projected on, so their neighbours' counts and shares take in part of that weight.", "These states are calculated without spin–orbit coupling, which would split Ir 5d."], "structure": {"cell": {"a": 8.825, "b": 2.956, "c": 7.224, "beta": 114.11}, "sites": [["Ir", "2a", 0, 0, 0], ["Pd", "2c", 0, 0, 0.5], ["Al", "4i", 0.3367, 0, 0.6726], ["Al", "4i", 0.3383, 0, 0.1649]], "relaxed_in": "r²SCAN", "starting_structure": "a calculated one from the Alexandria database"}, "values": {"filled_shells": {"Ir 5d": {"electrons_per_atom": 8.2, "centre_eV": -3.79, "lower_mark_eV": -6.3, "upper_mark_eV": -1.8}, "Pd 4d": {"electrons_per_atom": 9.3, "centre_eV": -4.45, "lower_mark_eV": -6.2, "upper_mark_eV": -2.7}, "Al 3p": {"electrons_per_atom": 2.2, "centre_eV": -4.76, "lower_mark_eV": -9.0, "upper_mark_eV": -1.2}}, "states_at_the_fermi_level_per_eV_per_atom": 0.19, "mean_states_per_eV_per_atom_in_ranges_from_the_fermi_level": {"−1.5 to 0 eV": 0.27, "−0.3 to 0 eV": 0.22, "0 to 0.3 eV": 0.17, "0 to 1.5 eV": 0.27}, "shares_at_the_fermi_level_percent": {"Al 3p": 47, "Ir 5d": 25, "Pd 4d": 11, "the rest": 17}, "states_at_the_fermi_level_per_eV_per_atom_of_its_element": {"Ir 5d": 0.29, "Pd 4d": 0.13, "Al 3p": 0.13}}, "ground_state": {"method": "r²SCAN", "program": "our DFT code", "energy_above_hull_meV_per_atom": 103, "magnetic_order": "none"}, "notes_on_the_results": {"notes": ["Within 1.5 eV of the Fermi level the density of states, per eV and atom and averaged over about 0.1 eV, is highest (0.43) at the lower end of that range. Within 1.5 eV of the Fermi level it is lowest (0.14) at +0.45 eV."]}, "run_times": {"this_property": ["Our DFT code, r²SCAN single point with density of states (6 atoms, 13×13×13 k-mesh, 24×24×24 k-mesh for the density of states): 74 s on 16 vCPUs (Intel Xeon)."]}}